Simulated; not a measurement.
{"formula": "La2CuZn3", "space_group": "Pmm2", "property": "orbital make-up of the electronic states", "method": {"name": "r²SCAN, with Löwdin's projections of the states", "program": "our DFT code", "known_error": "In our tests on 61 crystals, our DFT code and VASP agreed within 0.05 eV on a centre and 1 point on a share nine times in ten, but another choice of orbitals often changes a share by 10 to 60% of itself, and typically moves a centre by 0.1 eV, or by 0.3 for an early metal's d and 0.7 for a metal's p."}, "notes": ["Our DFT code projects the states on free atoms' orbitals, made orthogonal by Löwdin's method, and our own script averages over energy, so counts and shares are approximate.", "A shell's centre is the mean energy of the middle 80% of its filled states, over all its element's atoms, and its marks are the means around their 10% and 90% points. Its count includes its share of the bonds, so a formally empty shell has one too.", "In our tests against measurement (in arXiv:1505.05245 and arXiv:2007.11150), r²SCAN put the d states of Zn and Cd 1.6 to 3.2 eV too high.", "Energies are from the Fermi level, and states are counted down to −12 eV, or −17 for La 5d and Zn 3d. A shell may have gaps between its marks, so its centre is a mean and needn't be a level. Weight in a distant band can pull a mark far out, and the centre too.", "Densities of states are of both spins, and are converged to about 5%, except beside narrow peaks and in dips. Those at the Fermi level are averaged over about 0.1 eV, so beside a steep edge they take in its tail.", "The rest of the states lies in shells that aren't named, such as most elements' outer s, or in no orbital, as between the atoms. Most metals' empty p shells aren't projected on, so their neighbours' counts and shares take in part of that weight.", "The d shell of La is wide enough to take in part of the neighbours' states, so its weight in the filled states and at the Fermi level can be too high.", "The f shell of La is empty in the free atom, so its count is mixed in from other states, and its weight in the filled states and at the Fermi level depends much on the projection."], "values": {"filled_shells": {"La 5d": {"electrons_per_atom": 2.7, "centre_eV": -1.96, "lower_mark_eV": -5.2, "upper_mark_eV": -0.2}, "La 4f": {"electrons_per_atom": 0.2, "centre_eV": -1.25, "lower_mark_eV": -4.3, "upper_mark_eV": -0.1}, "Cu 3d": {"electrons_per_atom": 9.7, "centre_eV": -3.11, "lower_mark_eV": -3.5, "upper_mark_eV": -2.7}, "Zn 3d": {"electrons_per_atom": 9.9, "centre_eV": -7.33, "lower_mark_eV": -7.6, "upper_mark_eV": -7.0}}, "states_at_the_fermi_level_per_eV_per_atom": 0.74, "mean_states_per_eV_per_atom_in_ranges_from_the_fermi_level": {"−1.5 to 0 eV": 0.58, "−0.3 to 0 eV": 0.66, "0 to 0.3 eV": 0.92, "0 to 1.5 eV": 0.7}, "shares_at_the_fermi_level_percent": {"La 5d": 55, "La 4f": 6, "Cu 3d": 2, "Zn 3d": 1, "the rest": 36}, "states_at_the_fermi_level_per_eV_per_atom_of_its_element": {"La 5d": 1.22, "La 4f": 0.14, "Cu 3d": 0.069, "Zn 3d": 0.01}}, "structure": {"cell": {"a": 3.696, "b": 4.546, "c": 7.893}, "sites": [["La", "1a", 0, 0, 0], ["La", "1b", 0, 0.5, 0.4807], ["Cu", "1c", 0.5, 0, 0.3244], ["Zn", "1c", 0.5, 0, 0.6552], ["Zn", "1d", 0.5, 0.5, 0.1563], ["Zn", "1d", 0.5, 0.5, 0.8203]], "relaxed_in": "r²SCAN", "starting_structure": "a calculated one from the Alexandria database"}, "ground_state": {"method": "r²SCAN", "program": "our DFT code", "energy_above_hull_meV_per_atom": 26, "magnetic_order": "none"}, "notes_on_the_results": {"notes": ["Within 1.5 eV of the Fermi level the density of states, per eV and atom and averaged over about 0.1 eV, is highest (1.07) at +0.35 eV. It stays above half of that from −1.13 to +0.88 eV. Within 1.5 eV of the Fermi level it is lowest (0.20) at the lower end of that range."]}, "run_times": {"this_property": ["Our DFT code, r²SCAN single point with density of states (6 atoms, 400 k-points, 2,430-point k-mesh for the density of states): 32 s on 16 vCPUs (AMD EPYC)."]}}